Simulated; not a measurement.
{"material": "amorphous Ga₀.₈Hf₀.₂O₁.₆ on monolayer WSe₂", "family": "amorphous insulators on monolayer channels", "design": {"channel": "WSe2", "host": "Ga", "guest": "Hf", "share": 0.2, "nitrogen": 0}, "what": "band alignment of amorphous Ga₀.₈Hf₀.₂O₁.₆ and monolayer WSe₂, as the mean of 16 stacks", "method": "A stack is periodic, with one perfect trigonal prismatic sheet of 12 formula units between the two faces of a film of the insulator. The film was melted and quenched alone by the learned potential PET-MAD, with every mass set to 25 u, and four hydrogens on each face, which extra anions balance (two H₂O in an oxide). Restraints kept it within 21 Å, the anions apart, and each hydrogen on an anion near its face. That potential, with D3's dispersion, laid the sheet on the film and set the stack's height. Then r²SCAN+rVV10 relaxed its atoms for up to about eight steps at Γ, and r²SCAN at one other k-point lined up the sheet and the film's middle by the potentials at their atoms. The insulator's edges are medians over 6 cells of the glass alone, which PET-MAD quenched and r²SCAN relaxed. They are from PBE0 with 1/ε∞ of exact exchange, in one snapshot of PET-MAD's zero-point and 300 K vibrations. The sheet is cut from the 2H crystal, as r²SCAN+rVV10 relaxes that. Its edges are the free sheet's in HSE06, each moved as spin–orbit coupling moves r²SCAN's. The code is our DFT code, but for the crystal, the spin–orbit shifts and the glass's ε∞, which are VASP's. The optical permittivity is from r²SCAN in VASP.", "check_against_measurements": {"summary": "This method failed its check, against 20 barriers for holes by photoemission on MoS₂ and WS₂ of one or more layers. A change of insulator was 1.31 eV off (root mean square), where 0.5 was allowed and predicting no change gives 1.28. The values were 1.0 eV off, and the worst, one each of TiO₂ and ZnO, 2.5 eV. Three changes of channel on silica were 0.95 eV off, against 0.57. Six conduction edges by internal photoemission were from 0.4 eV too low to 1.4 eV too high. These figures are from before hydrogen was tethered to the anions in the melt. The channel's gap, which the barrier for electrons subtracts, is unchecked, as are the density, the permittivity and the bonds.", "properties": {}}, "caveats": ["The barriers rest on the dipoles of the film's faces, which the potential and the assumed amount of hydrogen set, and the standard errors leave that out. The potential feels no long-range field, and nothing keeps a film unpolarised. So a stack's barriers are for the film's middle, between faces whose own can differ by 2 eV. An insulator that is grown on a sheet may meet it quite differently, and its screening of the sheet's gap isn't included.", "A stack has a gap if r²SCAN gives it over 0.3 eV at its one k-point. The others are averaged in, and the mean is unsound if they are the majority.", "By our own rule, a cell is partly crystallised if its cations' strongest Bragg peak is over half a perfect crystal's. Glassy ones have 0.15 to 0.4 of it, and some lie between.", "The hybrid's gaps of these glasses can miss those of real films by about 2 eV either way. Silica's is 9.9 eV against a measured 8.9 (Afanas'ev and Stesmans, 2000).", "The quick quench leaves defects in some films, such as molecules of water, or silicon with under four anions."], "percent_of_stacks_with_a_gap": 100.0, "channel_gap_ev": 1.763, "values": {"electron_barrier_ev": -0.047, "hole_barrier_ev": 3.36, "insulator_gap_ev": 5.075, "density_g_cm3": 5.862, "optical_permittivity": 3.481}, "standard_errors_of_sampling": {"electron_barrier_ev": 0.1, "hole_barrier_ev": 0.092, "insulator_gap_ev": 0.097, "density_g_cm3": 0.096, "optical_permittivity": 0.054}, "standard_deviation_between_stacks_ev": 0.322, "with_the_glass_edges_from": {"r2scan": {"electron_barrier_ev": -0.717, "hole_barrier_ev": 2.084}, "hse06": {"electron_barrier_ev": -0.362, "hole_barrier_ev": 2.863}, "dielectric_dependent_pbe0_at_rest": {"electron_barrier_ev": 0.088, "hole_barrier_ev": 3.528}}, "partly_crystallised_but_counted_with_the_rest": {"stacks": "0 of 16", "cells_of_the_glass": "0 of 6"}, "estimate_for_four_sheets": {"how": "No such stack was calculated. Four free sheets' edges are placed by the potentials at their outermost sheet's atoms, in the monolayer's line-up. They are from a 6×6 k-mesh, which can widen the gap by about 0.1 eV.", "electron_barrier_ev": 0.069, "hole_barrier_ev": 3.417, "channel_gap_ev": 1.59}, "definitions": "The barrier for holes is the channel's valence edge less the insulator's, and that for electrons is the insulator's conduction edge less the channel's. By our own rule, the glass's valence edge passes over one filled level for every 20 anions, which in oxides usually puts it 0.2 to 0.7 eV under the highest, and with nitrogen can put it further. Its conduction edge passes over up to as many empty levels that are spread over fewer than ten atoms.", "run_times": ["r²SCAN and HSE06 on the channel in our DFT code, 2 runs (3 to 12 atoms): 24 to 45 s each on 16 vCPUs (AMD EPYC, Intel Xeon).", "melt, quench and vibrations of the glass with PET-MAD, 6 runs (117 atoms): 2,492 to 3,789 s each on 4 vCPUs (AMD EPYC).", "r²SCAN relaxation of the glass in our DFT code, 6 runs (117 atoms): 137 to 521 s each on 16 vCPUs (AMD EPYC, Intel Xeon).", "levels of the glass in our DFT code, once with HSE06 and twice with dielectric-dependent PBE0, 6 runs (117 atoms): 489 to 868 s each on 16 vCPUs (AMD EPYC).", "melt and quench of the film with PET-MAD, 16 runs (155 atoms): 986 to 3,348 s each on 4 vCPUs (AMD EPYC, Intel Xeon).", "relaxation of the sheet on the film with PET-MAD and D3, 16 runs (191 atoms): 462 to 905 s each on 4 vCPUs (AMD EPYC, Intel Xeon).", "r²SCAN+rVV10 relaxation of the stack in our DFT code, 16 runs (191 atoms): 114 to 314 s each on 16 vCPUs (AMD EPYC, Intel Xeon)."]}